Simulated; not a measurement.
{"formula": "Li4TaVO6", "space_group": "C2", "property": "Bader charges", "method": {"name": "r²SCAN+U (U = 1 eV on V), with Bader's analysis of the density", "program": "our DFT code", "known_error": "In our tests on over 100 crystals, our DFT code's and VASP's mean charges of an element differed by 0.01 e in the median, and by about 0.3 e at most, in perchlorates, where our DFT code's match a calculation with all the electrons."}, "notes": ["A Bader charge is not an oxidation state: in a salt it's usually smaller, and in an alloy it also counts how the atoms share the space.", "Our own script averages the atoms' charges, and gives any maximum of the density on a bond between two like atoms of a non-metal or metalloid to those atoms.", "The values leave out spin–orbit coupling.", "The remaining notes are on the crystal's structure and ground state.", "In our tests on oxides, the gap in r²SCAN with a U missed measured ones by 0.5 eV on average, and was about as often too wide as too narrow.", "r²SCAN+U can choose the wrong magnetic order, or give one to a crystal that really has none."], "values": {"mean_charges_e": {"Li": 0.9, "Ta": 2.94, "V": 1.9, "O": -1.41}, "mean_basin_volumes_Å3": {"Li": 3.0, "Ta": 8.8, "V": 7.7, "O": 13.6}}, "structure": {"cell": {"a": 5.16, "b": 8.843, "c": 5.142, "beta": 110.22}, "sites": [["Li", "2a", 0, 0, 0], ["Li", "2a", 0, 0.3162, 0], ["Li", "2a", 0, 0.6737, 0], ["Li", "2b", 0, 0.1608, 0.5], ["Ta", "2b", 0, 0.4906, 0.5], ["V", "2b", 0, 0.8307, 0.5], ["O", "4c", 0.2244, 0.6601, 0.7302], ["O", "4c", 0.246, 0.4858, 0.2718], ["O", "4c", 0.2459, 0.3382, 0.738]], "relaxed_in": "r²SCAN+U (U = 1 eV on V)", "starting_structure": "a calculated one from the Open Quantum Materials Database"}, "ground_state": {"method": "r²SCAN+U", "program": "our DFT code", "energy_above_hull_meV_per_atom": 11, "magnetic_order": "antiferromagnetic"}, "run_times": {"this_property": ["Our DFT code, r²SCAN+U single point with Bader charges (24 atoms, 224 k-points, spin-polarised): 2.3 min on 16 vCPUs (Intel Xeon)."]}}